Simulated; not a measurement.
{"formula": "PaOBrCl", "space_group": "R3m", "property": "electric field gradients and quadrupole couplings", "method": {"name": "r²SCAN+rVV10", "program": "dft", "known_error": "These runs use the DFT code's usual PAW data, as the ground state did."}, "notes": ["The gradients are for atoms at rest. Vzz is the tensor's principal value of largest size. A coupling is the size of eQVzz/h, for the isotope's tabulated quadrupole moment Q (Stone, IAEA, INDC(NDS)-0833, 2021).", "Spin–orbit coupling is left out, which can move the gradients at and beside Pa. In our tests it moved some heavy elements' by next to nothing, and Bi's in Bi₂Se₃ by over half.", "The gradients are those of the magnetic state, whose order, uneven filling of the orbitals or slight distortion can give a site a gradient or an asymmetry that the structure's symmetry forbids. Where it makes a site's atoms differ, the largest is given. An NQR line leaves out the hyperfine field of that order, which would split it.", "The remaining notes are on the crystal's structure and ground state.", "Few compounds of Pa have been made, so a missing competing phase is likelier than usual.", "A partly filled 5f shell has several states in r²SCAN, and a calculation can end in one that is up to 0.1 eV per atom above the lowest, with another gap and another ranking of the magnetic orders.", "r²SCAN+rVV10 can give a metal moments that are too large, or that the real one lacks, and can choose the wrong order."], "caution": "Some of these results are doubtful; see the notes after them.", "structure": {"cell": {"a": 3.822, "c": 21.414}, "sites": [["Pa", "3a", 0, 0, 0], ["O", "3a", 0, 0, 0.3335], ["Br", "3a", 0, 0, 0.5664], ["Cl", "3a", 0, 0, 0.7586]], "relaxed_in": "r²SCAN+rVV10", "starting_structure": "a calculated one from the Alexandria database"}, "values": {"sites": {"Pa": {"Vzz_1e21_V_per_m2": null}, "O": {"Vzz_1e21_V_per_m2": -2.0, "asymmetry": 0.0, "isotope": "17O", "quadrupole_coupling_size_MHz": 1.24, "highest_NQR_line_MHz": 0.372}, "Br": {"Vzz_1e21_V_per_m2": 6.29, "asymmetry": 0.0, "isotope": "79Br", "quadrupole_coupling_size_MHz": 47.0, "highest_NQR_line_MHz": 23.5}, "Cl": {"Vzz_1e21_V_per_m2": 1.62, "asymmetry": 0.0, "Vzz_axis": "along c", "isotope": "35Cl", "quadrupole_coupling_size_MHz": 3.19, "highest_NQR_line_MHz": 1.6}}}, "ground_state": {"method": "r²SCAN+rVV10", "program": "dft", "energy_above_hull_meV_per_atom": 14, "magnetic_order": "ferromagnetic", "kind_of_order_is_decided_in_this_method": false}, "notes_on_the_results": {"notes": ["In 10²¹ V/m², Vzz comes out as +72.8 (asymmetry 0.00) at Pa. That isn't given as a value, since the f shell may be partly filled, and this calculation can't be relied on for which of its orbitals are filled.", "By Löwdin's projections in the DFT code, Cl's p orbital along the axis of Vzz holds 1.76 electrons, and the two across it 1.78 each on average. These counts move charge from anions to cations, so they compare only between sites with like neighbours, and to about 0.03 electron. In our tests an imbalance of under 0.2 electron followed the gradient poorly.", "At O and Br, a coarser mesh of k-points may change the gradient by up to a quarter, or by 0.04 × 10²¹ V/m² where it is small.", "The remaining notes are on the crystal's structure and ground state.", "The ground state's moments on protactinium are the spins alone, without the orbital moments that spin–orbit coupling brings. The real moments on protactinium, and their order, may be quite different, or they may vanish.", "The magnetic order is undecided, since the lowest states are too close to rank with confidence.", "r²SCAN puts the filled 5f levels of protactinium too high and the empty ones too low, which can close a gap, and then makes its magnetic order unreliable. Such salts are usually insulators, so the real crystal may well have a gap.", "Spin–orbit coupling takes the ground state's density of states at the Fermi level from 0.07 to 0.15 per eV per atom."]}, "run_times": {"this_property": ["r²SCAN+rVV10 single point with electric field gradients (4 atoms, 13,500 k-points, spin-polarised): 62 s on 16 vCPUs (Intel Xeon).", "r²SCAN+rVV10 single point with electric field gradients on a coarser k-mesh as a check (4 atoms, 4,624 k-points, spin-polarised): 2.0 min on 4 vCPUs (Intel Xeon).", "r²SCAN+rVV10 single point (4 atoms, 400 k-points, spin-polarised): 50 s on 4 vCPUs (Intel Xeon).", "Together these used 28 vCPU-minutes."]}}